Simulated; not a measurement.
{"series": "the vacancy at site 220 in a stack of HfO₂/SiO₂ on Si(001), and in stacks of the same bonding, by the channel's share of Ge", "what_changes": "the channel's share of Ge", "about": "These values are gathered from the members' own records, and the series may have further members that aren't given here. A pair of members is compared in the methods that have both. The methods disagree on it if two put it in opposite orders, each by more than any stated margin, and it's otherwise too close to tell if one is within that margin. Signs are counted likewise. A percentage is null where the mean size is within the margin. Agreement between methods doesn't show that they're right.", "quantities": [{"quantity": "the level +2/+1, in eV over the valence edge that each member names", "methods_and_checks": ["Plane-wave PAW DFT, with waves that fade out about a cutoff of 510 eV and end at 561, the one k-point (¼, ¼, ¼) and 0.01 eV of Gaussian smearing. The meta-GGA r²SCAN and the screened hybrid HSE06 each relaxed all the atoms, at a fixed lattice. Each cell is a periodic stack of 200 to 350 atoms or so, and a charge's images are corrected for in a model of layered dielectrics. Each charge has the lowest form that a search found near that site with the charge kept at the defect. Where a level lies outside the stack's gap, one of its charges is only metastable, and may lie several eV over a form that gives its carrier to the bands. A layer's band edges are calculated apart, in the same functional on a k-mesh, and lined up by the potential at its inner atoms. They are the bulk material's, and lack a thin layer's confinement, though a monolayer's are those of the lone sheet. A crystal's have r²SCAN's shift from spin–orbit coupling, which nothing else has, and a glass's lie in the tails of its bands. Against 10 measured levels of dangling bonds at Si and SiC under SiO₂, HSE06 was 0.58 eV off on average (28% of the gap). That failed our check, as it did no better between like cases than predicting no change. On Si its +1/0 levels were on average 0.31 eV too low (28%), and its 0/−1 levels 0.13 eV too high (12%). On SiC those of a C adatom over a second-layer C, which may not be the measured centre, were 2.01 eV too high (62%). Against 46 measured levels of main-group defects in bulk crystals, placed in the middle of such stacks' channels, HSE06 gave a value for 43, and was 0.13 eV off on average (7% of the gap). That missed our marks, but beat predicting no change between like cases. Against 24 measured levels of transition metals placed likewise, HSE06 was 0.18 eV off on average (13% of the gap). That passed our check. Against 9 measured levels in insulators, which are less surely assigned, HSE06 gave a value for 7, and was 0.54 eV off on average (8% of the insulator's calculated gap), mostly too low. That missed our marks, but beat predicting no change between like cases. Against 36 measured valence offsets at insulators, HSE06 was 0.73 eV off on average (36% of their size), mostly too low. That missed our marks, but beat predicting no change between like cases. HSE06's isotropic hyperfine couplings were a median of 22% from 9 measured ones. That missed our marks, but beat predicting no change between like cases. No vacancy was annealed. An ionic glass can close up around an ionised one, so charge +2 may reach lower forms, which would raise its levels. In two bulk cells of amorphous IGZO, anneals gained 0.5 to 0.9 eV, though much of that may have been the glass's own ageing."], "members": [{"member": "0%: a vacancy of O, 2.2 Å into the amorphous SiO₂ from interface 1, the upper (001) face of Si under SiO₂ (at O220, which was bonded to two Si), from the valence edge of Si", "note": "In HSE06 these two charges are never the lowest together. A cell of twice the area moves HSE06's energy of charge +2 by -0.17 eV and +1 by +0.17 eV, so the values aren't converged to better than that. In a cell of twice the area, charge +2 relaxed to other bonds, which is part of its change there.", "HSE06": -0.88, "HISS": -0.68, "TASK": -1.39, "r²SCAN": -1.2}, {"member": "25%: a vacancy of O, 2.2 Å into the amorphous SiO₂ from interface 1, the upper (001) face of Si₀.₇₅Ge₀.₂₅ under SiO₂ (at O220, which was bonded to two Si), from the valence edge of Si₀.₇₅Ge₀.₂₅", "note": "A cell of twice the area moves HSE06's energy of charge +2 by -0.19 eV and +1 by +0.22 eV, so the values aren't converged to better than that. In a cell of twice the area, charge +2 relaxed to other bonds, which is part of its change there.", "HSE06": -1.2, "HISS": -1.01, "TASK": -1.83, "r²SCAN": -1.44}], "agreement": {"margin": 0.05, "HISS against HSE06": {"on_each_member's_sign": {"agree": 2, "disagree": 0}, "on_each_pair's_order": {"agree": 1, "disagree": 0}, "mean_difference": 0.195, "mean_absolute_difference_as_percent_of_the_mean_size": 18.7, "mean_absolute_difference_in_changes_between_members_as_percent_of_their_mean_size": 3.1}, "TASK against HSE06": {"on_each_member's_sign": {"agree": 2, "disagree": 0}, "on_each_pair's_order": {"agree": 1, "disagree": 0}, "mean_difference": -0.57, "mean_absolute_difference_as_percent_of_the_mean_size": 54.8, "mean_absolute_difference_in_changes_between_members_as_percent_of_their_mean_size": 37.5}, "r²SCAN against HSE06": {"on_each_member's_sign": {"agree": 2, "disagree": 0}, "on_each_pair's_order": {"agree": 1, "disagree": 0}, "mean_difference": -0.28, "mean_absolute_difference_as_percent_of_the_mean_size": 26.9, "mean_absolute_difference_in_changes_between_members_as_percent_of_their_mean_size": 25.0}}}, {"quantity": "the level +1/0, in eV over the valence edge that each member names", "methods_and_checks": ["Plane-wave PAW DFT, with waves that fade out about a cutoff of 510 eV and end at 561, the one k-point (¼, ¼, ¼) and 0.01 eV of Gaussian smearing. The meta-GGA r²SCAN and the screened hybrid HSE06 each relaxed all the atoms, at a fixed lattice. Each cell is a periodic stack of 200 to 350 atoms or so, and a charge's images are corrected for in a model of layered dielectrics. Each charge has the lowest form that a search found near that site with the charge kept at the defect. Where a level lies outside the stack's gap, one of its charges is only metastable, and may lie several eV over a form that gives its carrier to the bands. A layer's band edges are calculated apart, in the same functional on a k-mesh, and lined up by the potential at its inner atoms. They are the bulk material's, and lack a thin layer's confinement, though a monolayer's are those of the lone sheet. A crystal's have r²SCAN's shift from spin–orbit coupling, which nothing else has, and a glass's lie in the tails of its bands. Against 10 measured levels of dangling bonds at Si and SiC under SiO₂, HSE06 was 0.58 eV off on average (28% of the gap). That failed our check, as it did no better between like cases than predicting no change. On Si its +1/0 levels were on average 0.31 eV too low (28%), and its 0/−1 levels 0.13 eV too high (12%). On SiC those of a C adatom over a second-layer C, which may not be the measured centre, were 2.01 eV too high (62%). Against 46 measured levels of main-group defects in bulk crystals, placed in the middle of such stacks' channels, HSE06 gave a value for 43, and was 0.13 eV off on average (7% of the gap). That missed our marks, but beat predicting no change between like cases. Against 24 measured levels of transition metals placed likewise, HSE06 was 0.18 eV off on average (13% of the gap). That passed our check. Against 9 measured levels in insulators, which are less surely assigned, HSE06 gave a value for 7, and was 0.54 eV off on average (8% of the insulator's calculated gap), mostly too low. That missed our marks, but beat predicting no change between like cases. Against 36 measured valence offsets at insulators, HSE06 was 0.73 eV off on average (36% of their size), mostly too low. That missed our marks, but beat predicting no change between like cases. HSE06's isotropic hyperfine couplings were a median of 22% from 9 measured ones. That missed our marks, but beat predicting no change between like cases. No vacancy was annealed. An ionic glass can close up around an ionised one, so charge +2 may reach lower forms, which would raise its levels. In two bulk cells of amorphous IGZO, anneals gained 0.5 to 0.9 eV, though much of that may have been the glass's own ageing."], "members": [{"member": "0%: a vacancy of O, 2.2 Å into the amorphous SiO₂ from interface 1, the upper (001) face of Si under SiO₂ (at O220, which was bonded to two Si), from the valence edge of Si", "note": "In HSE06 these two charges are never the lowest together. A cell of twice the area moves HSE06's energy of charge +2 by -0.17 eV and +1 by +0.17 eV, so the values aren't converged to better than that. In a cell of twice the area, charge +2 relaxed to other bonds, which is part of its change there.", "HSE06": -0.96, "HISS": -0.87, "TASK": -0.74, "r²SCAN": -1.1}, {"member": "25%: a vacancy of O, 2.2 Å into the amorphous SiO₂ from interface 1, the upper (001) face of Si₀.₇₅Ge₀.₂₅ under SiO₂ (at O220, which was bonded to two Si), from the valence edge of Si₀.₇₅Ge₀.₂₅", "note": "A cell of twice the area moves HSE06's energy of charge +2 by -0.19 eV and +1 by +0.22 eV, so the values aren't converged to better than that. In a cell of twice the area, charge +2 relaxed to other bonds, which is part of its change there.", "HSE06": -1.13, "HISS": -1.07, "TASK": -0.78, "r²SCAN": -1.32}], "agreement": {"margin": 0.05, "HISS against HSE06": {"on_each_member's_sign": {"agree": 2, "disagree": 0}, "on_each_pair's_order": {"agree": 1, "disagree": 0}, "mean_difference": 0.075, "mean_absolute_difference_as_percent_of_the_mean_size": 7.2, "mean_absolute_difference_in_changes_between_members_as_percent_of_their_mean_size": 17.6}, "TASK against HSE06": {"on_each_member's_sign": {"agree": 2, "disagree": 0}, "on_each_pair's_order": {"agree": 0, "disagree": 0, "too_close_to_tell": 1}, "mean_difference": 0.285, "mean_absolute_difference_as_percent_of_the_mean_size": 27.3, "mean_absolute_difference_in_changes_between_members_as_percent_of_their_mean_size": 76.5}, "r²SCAN against HSE06": {"on_each_member's_sign": {"agree": 2, "disagree": 0}, "on_each_pair's_order": {"agree": 1, "disagree": 0}, "mean_difference": -0.165, "mean_absolute_difference_as_percent_of_the_mean_size": 15.8, "mean_absolute_difference_in_changes_between_members_as_percent_of_their_mean_size": 29.4}}}, {"quantity": "the formation energy of charge +2, in eV, with atoms exchanged with their elements and the Fermi level at the valence edge that each member names", "methods_and_checks": ["Plane-wave PAW DFT, with waves that fade out about a cutoff of 510 eV and end at 561, the one k-point (¼, ¼, ¼) and 0.01 eV of Gaussian smearing. The meta-GGA r²SCAN and the screened hybrid HSE06 each relaxed all the atoms, at a fixed lattice. Each cell is a periodic stack of 200 to 350 atoms or so, and a charge's images are corrected for in a model of layered dielectrics. Each charge has the lowest form that a search found near that site with the charge kept at the defect. Where a level lies outside the stack's gap, one of its charges is only metastable, and may lie several eV over a form that gives its carrier to the bands. A layer's band edges are calculated apart, in the same functional on a k-mesh, and lined up by the potential at its inner atoms. They are the bulk material's, and lack a thin layer's confinement, though a monolayer's are those of the lone sheet. A crystal's have r²SCAN's shift from spin–orbit coupling, which nothing else has, and a glass's lie in the tails of its bands. Against 10 measured levels of dangling bonds at Si and SiC under SiO₂, HSE06 was 0.58 eV off on average (28% of the gap). That failed our check, as it did no better between like cases than predicting no change. On Si its +1/0 levels were on average 0.31 eV too low (28%), and its 0/−1 levels 0.13 eV too high (12%). On SiC those of a C adatom over a second-layer C, which may not be the measured centre, were 2.01 eV too high (62%). Against 46 measured levels of main-group defects in bulk crystals, placed in the middle of such stacks' channels, HSE06 gave a value for 43, and was 0.13 eV off on average (7% of the gap). That missed our marks, but beat predicting no change between like cases. Against 24 measured levels of transition metals placed likewise, HSE06 was 0.18 eV off on average (13% of the gap). That passed our check. Against 9 measured levels in insulators, which are less surely assigned, HSE06 gave a value for 7, and was 0.54 eV off on average (8% of the insulator's calculated gap), mostly too low. That missed our marks, but beat predicting no change between like cases. Against 36 measured valence offsets at insulators, HSE06 was 0.73 eV off on average (36% of their size), mostly too low. That missed our marks, but beat predicting no change between like cases. HSE06's isotropic hyperfine couplings were a median of 22% from 9 measured ones. That missed our marks, but beat predicting no change between like cases. No vacancy was annealed. An ionic glass can close up around an ionised one, so charge +2 may reach lower forms, which would raise its levels. In two bulk cells of amorphous IGZO, anneals gained 0.5 to 0.9 eV, though much of that may have been the glass's own ageing."], "members": [{"member": "0%: a vacancy of O, 2.2 Å into the amorphous SiO₂ from interface 1, the upper (001) face of Si under SiO₂ (at O220, which was bonded to two Si), from the valence edge of Si", "note": "A cell of twice the area moves HSE06's energy of charge +2 by -0.17 eV and +1 by +0.17 eV, so the values aren't converged to better than that. In a cell of twice the area, charge +2 relaxed to other bonds, which is part of its change there.", "HSE06": 7.3, "HISS": 7.46, "r²SCAN": 7.91}, {"member": "25%: a vacancy of O, 2.2 Å into the amorphous SiO₂ from interface 1, the upper (001) face of Si₀.₇₅Ge₀.₂₅ under SiO₂ (at O220, which was bonded to two Si), from the valence edge of Si₀.₇₅Ge₀.₂₅", "note": "A cell of twice the area moves HSE06's energy of charge +2 by -0.19 eV and +1 by +0.22 eV, so the values aren't converged to better than that. In a cell of twice the area, charge +2 relaxed to other bonds, which is part of its change there.", "HSE06": 7.8, "HISS": 7.99, "r²SCAN": 8.37}], "agreement": {"margin": 0.05, "all methods": {"on_each_member's_sign": {"agree": 2, "disagree": 0}, "on_each_pair's_order": {"agree": 1, "disagree": 0}}, "HISS against HSE06": {"on_each_member's_sign": {"agree": 2, "disagree": 0}, "on_each_pair's_order": {"agree": 1, "disagree": 0}, "mean_difference": 0.175, "mean_absolute_difference_as_percent_of_the_mean_size": 2.3, "mean_absolute_difference_in_changes_between_members_as_percent_of_their_mean_size": 6.0}, "r²SCAN against HSE06": {"on_each_member's_sign": {"agree": 2, "disagree": 0}, "on_each_pair's_order": {"agree": 1, "disagree": 0}, "mean_difference": 0.59, "mean_absolute_difference_as_percent_of_the_mean_size": 7.8, "mean_absolute_difference_in_changes_between_members_as_percent_of_their_mean_size": 8.0}}}, {"quantity": "the formation energy of charge +1, in eV, with atoms exchanged with their elements and the Fermi level at the valence edge that each member names", "methods_and_checks": ["Plane-wave PAW DFT, with waves that fade out about a cutoff of 510 eV and end at 561, the one k-point (¼, ¼, ¼) and 0.01 eV of Gaussian smearing. The meta-GGA r²SCAN and the screened hybrid HSE06 each relaxed all the atoms, at a fixed lattice. Each cell is a periodic stack of 200 to 350 atoms or so, and a charge's images are corrected for in a model of layered dielectrics. Each charge has the lowest form that a search found near that site with the charge kept at the defect. Where a level lies outside the stack's gap, one of its charges is only metastable, and may lie several eV over a form that gives its carrier to the bands. A layer's band edges are calculated apart, in the same functional on a k-mesh, and lined up by the potential at its inner atoms. They are the bulk material's, and lack a thin layer's confinement, though a monolayer's are those of the lone sheet. A crystal's have r²SCAN's shift from spin–orbit coupling, which nothing else has, and a glass's lie in the tails of its bands. Against 10 measured levels of dangling bonds at Si and SiC under SiO₂, HSE06 was 0.58 eV off on average (28% of the gap). That failed our check, as it did no better between like cases than predicting no change. On Si its +1/0 levels were on average 0.31 eV too low (28%), and its 0/−1 levels 0.13 eV too high (12%). On SiC those of a C adatom over a second-layer C, which may not be the measured centre, were 2.01 eV too high (62%). Against 46 measured levels of main-group defects in bulk crystals, placed in the middle of such stacks' channels, HSE06 gave a value for 43, and was 0.13 eV off on average (7% of the gap). That missed our marks, but beat predicting no change between like cases. Against 24 measured levels of transition metals placed likewise, HSE06 was 0.18 eV off on average (13% of the gap). That passed our check. Against 9 measured levels in insulators, which are less surely assigned, HSE06 gave a value for 7, and was 0.54 eV off on average (8% of the insulator's calculated gap), mostly too low. That missed our marks, but beat predicting no change between like cases. Against 36 measured valence offsets at insulators, HSE06 was 0.73 eV off on average (36% of their size), mostly too low. That missed our marks, but beat predicting no change between like cases. HSE06's isotropic hyperfine couplings were a median of 22% from 9 measured ones. That missed our marks, but beat predicting no change between like cases. No vacancy was annealed. An ionic glass can close up around an ionised one, so charge +2 may reach lower forms, which would raise its levels. In two bulk cells of amorphous IGZO, anneals gained 0.5 to 0.9 eV, though much of that may have been the glass's own ageing."], "members": [{"member": "0%: a vacancy of O, 2.2 Å into the amorphous SiO₂ from interface 1, the upper (001) face of Si under SiO₂ (at O220, which was bonded to two Si), from the valence edge of Si", "note": "A cell of twice the area moves HSE06's energy of charge +2 by -0.17 eV and +1 by +0.17 eV, so the values aren't converged to better than that. In a cell of twice the area, charge +2 relaxed to other bonds, which is part of its change there.", "HSE06": 6.42, "HISS": 6.77, "r²SCAN": 6.7}, {"member": "25%: a vacancy of O, 2.2 Å into the amorphous SiO₂ from interface 1, the upper (001) face of Si₀.₇₅Ge₀.₂₅ under SiO₂ (at O220, which was bonded to two Si), from the valence edge of Si₀.₇₅Ge₀.₂₅", "note": "A cell of twice the area moves HSE06's energy of charge +2 by -0.19 eV and +1 by +0.22 eV, so the values aren't converged to better than that. In a cell of twice the area, charge +2 relaxed to other bonds, which is part of its change there.", "HSE06": 6.6, "HISS": 6.98, "r²SCAN": 6.94}], "agreement": {"margin": 0.05, "all methods": {"on_each_member's_sign": {"agree": 2, "disagree": 0}, "on_each_pair's_order": {"agree": 1, "disagree": 0}}, "HISS against HSE06": {"on_each_member's_sign": {"agree": 2, "disagree": 0}, "on_each_pair's_order": {"agree": 1, "disagree": 0}, "mean_difference": 0.365, "mean_absolute_difference_as_percent_of_the_mean_size": 5.6, "mean_absolute_difference_in_changes_between_members_as_percent_of_their_mean_size": 16.7}, "r²SCAN against HSE06": {"on_each_member's_sign": {"agree": 2, "disagree": 0}, "on_each_pair's_order": {"agree": 1, "disagree": 0}, "mean_difference": 0.31, "mean_absolute_difference_as_percent_of_the_mean_size": 4.8, "mean_absolute_difference_in_changes_between_members_as_percent_of_their_mean_size": 33.3}}}, {"quantity": "the formation energy of charge 0, in eV, with atoms exchanged with their elements", "methods_and_checks": ["Plane-wave PAW DFT, with waves that fade out about a cutoff of 510 eV and end at 561, the one k-point (¼, ¼, ¼) and 0.01 eV of Gaussian smearing. The meta-GGA r²SCAN and the screened hybrid HSE06 each relaxed all the atoms, at a fixed lattice. Each cell is a periodic stack of 200 to 350 atoms or so, and a charge's images are corrected for in a model of layered dielectrics. Each charge has the lowest form that a search found near that site with the charge kept at the defect. Where a level lies outside the stack's gap, one of its charges is only metastable, and may lie several eV over a form that gives its carrier to the bands. A layer's band edges are calculated apart, in the same functional on a k-mesh, and lined up by the potential at its inner atoms. They are the bulk material's, and lack a thin layer's confinement, though a monolayer's are those of the lone sheet. A crystal's have r²SCAN's shift from spin–orbit coupling, which nothing else has, and a glass's lie in the tails of its bands. Against 10 measured levels of dangling bonds at Si and SiC under SiO₂, HSE06 was 0.58 eV off on average (28% of the gap). That failed our check, as it did no better between like cases than predicting no change. On Si its +1/0 levels were on average 0.31 eV too low (28%), and its 0/−1 levels 0.13 eV too high (12%). On SiC those of a C adatom over a second-layer C, which may not be the measured centre, were 2.01 eV too high (62%). Against 46 measured levels of main-group defects in bulk crystals, placed in the middle of such stacks' channels, HSE06 gave a value for 43, and was 0.13 eV off on average (7% of the gap). That missed our marks, but beat predicting no change between like cases. Against 24 measured levels of transition metals placed likewise, HSE06 was 0.18 eV off on average (13% of the gap). That passed our check. Against 9 measured levels in insulators, which are less surely assigned, HSE06 gave a value for 7, and was 0.54 eV off on average (8% of the insulator's calculated gap), mostly too low. That missed our marks, but beat predicting no change between like cases. Against 36 measured valence offsets at insulators, HSE06 was 0.73 eV off on average (36% of their size), mostly too low. That missed our marks, but beat predicting no change between like cases. HSE06's isotropic hyperfine couplings were a median of 22% from 9 measured ones. That missed our marks, but beat predicting no change between like cases. No vacancy was annealed. An ionic glass can close up around an ionised one, so charge +2 may reach lower forms, which would raise its levels. In two bulk cells of amorphous IGZO, anneals gained 0.5 to 0.9 eV, though much of that may have been the glass's own ageing."], "members": [{"member": "0%: a vacancy of O, 2.2 Å into the amorphous SiO₂ from interface 1, the upper (001) face of Si under SiO₂ (at O220, which was bonded to two Si), from the valence edge of Si", "note": "A cell of twice the area moves HSE06's energy of charge +2 by -0.17 eV and +1 by +0.17 eV, so the values aren't converged to better than that. In a cell of twice the area, charge +2 relaxed to other bonds, which is part of its change there.", "HSE06": 5.46, "HISS": 5.9, "r²SCAN": 5.61}, {"member": "25%: a vacancy of O, 2.2 Å into the amorphous SiO₂ from interface 1, the upper (001) face of Si₀.₇₅Ge₀.₂₅ under SiO₂ (at O220, which was bonded to two Si), from the valence edge of Si₀.₇₅Ge₀.₂₅", "note": "A cell of twice the area moves HSE06's energy of charge +2 by -0.19 eV and +1 by +0.22 eV, so the values aren't converged to better than that. In a cell of twice the area, charge +2 relaxed to other bonds, which is part of its change there.", "HSE06": 5.47, "HISS": 5.91, "r²SCAN": 5.62}, {"member": "50%: a vacancy of O, 2.2 Å into the amorphous SiO₂ from interface 1, the upper (001) face of Si₀.₅Ge₀.₅ under SiO₂ (at O220, which was bonded to two Si), from the valence edge of Si₀.₅Ge₀.₅", "HSE06": 5.41, "HISS": 5.86, "r²SCAN": 5.56}], "agreement": {"margin": 0.05, "all methods": {"on_each_member's_sign": {"agree": 3, "disagree": 0}, "on_each_pair's_order": {"agree": 0, "disagree": 0, "too_close_to_tell": 3}}, "HISS against HSE06": {"on_each_member's_sign": {"agree": 3, "disagree": 0}, "on_each_pair's_order": {"agree": 0, "disagree": 0, "too_close_to_tell": 3}, "mean_difference": 0.443, "mean_absolute_difference_as_percent_of_the_mean_size": 8.1, "mean_absolute_difference_in_changes_between_members_as_percent_of_their_mean_size": null}, "r²SCAN against HSE06": {"on_each_member's_sign": {"agree": 3, "disagree": 0}, "on_each_pair's_order": {"agree": 1, "disagree": 0, "too_close_to_tell": 2}, "mean_difference": 0.15, "mean_absolute_difference_as_percent_of_the_mean_size": 2.8, "mean_absolute_difference_in_changes_between_members_as_percent_of_their_mean_size": null}}}]}